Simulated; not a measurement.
{"formula": "SrWO4", "space_group": "I4_1/a", "property": "point defect", "of": {"defect": "Nb on W's site"}, "method": {"name": "r²SCAN supercell at one k-point, searched from several starting structures in PBEsol, relaxed in VASP, given its energies by single points in our DFT code, corrected for its size, and set against HSE06's band edges", "program": "VASP 6.6.1 for the supercells' structures, with our DFT code for their energies, our DFT code for the band edges and the permittivity, and pydefect 0.10.1 for the correction", "known_error": "Twenty-four acceptors' levels were 0.26 eV from measured ones on average, and mostly too deep, and localised holes were up to 0.8 eV too deep; formation energies were 0.5 eV off for Schottky and Frenkel pairs, nearly all in halides, and a like calculation of neutral oxygen vacancies was 0.8 eV off. All those tests but the oxygen vacancies' had VASP's energies for the supercells, and not our DFT code's. The cells weren't relaxed again in our DFT code, which would usually change the energies only slightly. A capture's relaxation and emission peak are more sensitive to that."}, "notes": ["Charges from +3 to −1 were calculated, in a supercell of 60 atoms whose images lie 10.5 Å apart. There, at one k-point, VASP relaxed 16 defect structures with PBEsol, and then, with r²SCAN, the best at each charge that the defect held. A relaxation stops, often at its first step in the second functional, once it is predicted to gain under 4 meV more in the first or 8 meV in the second, and that gain is counted. One that runs out of steps may have up to 50 meV left. The size correction (after Kumagai and Oba) uses a static permittivity of 7.6 to 9.2 by axis.", "Where Nb has a partly filled d or f shell, its levels are less sure, since r²SCAN misplaces such a shell.", "The remaining notes are on the crystal's structure and ground state.", "In a wide-gap oxide of Ti, V, Nb, Ta, Mo or W, the gap in r²SCAN is typically 0 to 15% below the measured edge of absorption, by our tests."], "caution": "Some of these results are doubtful; see the notes after them.", "structure": {"origin_choice": 2, "cell": {"a": 5.431, "c": 11.936}, "sites": [["Sr", "4a", 0, 0.25, 0.125], ["W", "4b", 0, 0.25, 0.625], ["O", "16f", 0.1411, 0.015, 0.7076]], "relaxed_in": "r²SCAN", "starting_structure": "a calculated one from the Materials Project"}, "values": {"host_band_gap_eV": 6.05, "stable_charges": [1, 0, -1], "further_charges_may_be_stable": true, "transition_levels": [{"charges": "+1/0", "above_valence_band_eV": null, "below_conduction_band_eV": null}, {"charges": "0/-1", "above_valence_band_eV": 1.78, "below_conduction_band_eV": 4.27, "kind": "hole localised at the defect"}], "formation_energy_with_fermi_level_at_valence_band_top_eV": {"+1": null, "0": 1.73, "-1": 3.51}, "formation_energy_with_fermi_level_in_mid_gap_eV": 0.49, "growth_for_these_energies": {"favours_the_defect": "most", "chemical_potentials_from_elements_at_0_K_eV": {"Nb": -7.82, "W": -7.0}, "in_equilibrium_with": ["O₂ gas at 1000 K and 1 bar", "solid Sr₂Nb₂O₇ from the Materials Project"]}, "unpaired_electrons": {"+1": null, "0": 1, "-1": 0}, "capture_of_a_carrier": {"charge_before": 0, "captures": "electron", "zero_phonon_line_eV": 4.27, "relaxation_energy_eV": 1.09, "mean_phonon_energy_meV": 58, "huang_rhys_factor": 19.0, "classical_barrier_to_nonradiative_capture_eV": 2.3, "emission_peak_if_radiative_eV": 3.18, "emission_width_at_300_K_eV": 0.66}}, "ground_state": {"method": "r²SCAN", "program": "our DFT code", "energy_above_hull_meV_per_atom": 0, "magnetic_order": "none"}, "notes_on_the_results": {"notes": ["Aligned by the mean electrostatic potential, HSE06's valence-band top lies 0.72 eV below r²SCAN's, and its conduction-band bottom 0.44 eV above r²SCAN's, whose gap is 4.89 eV with the supercell's settings. These values leave out spin–orbit coupling, which narrows the ground state's gap by 0.05 eV. Unless it is said below, a deep level stays put while those edges move, so its depth changes by that edge's shift.", "The formation energies and levels are from single points in our DFT code with r²SCAN, at the same k-point, on the structures that VASP relaxed: the perfect cell's and the defect's at charges of +3, +2, +1, 0 and −1, and also as the trapped hole distorts it. The elements' energies are our DFT code's too, as the chemical potentials are. The structures, the spins, the orbitals that decide which states count and the relaxation that follows a capture are VASP's. So are r²SCAN's own gap and band edges above, and the energy by which the perfect crystal traps a carrier, which therefore compares only roughly with the energies here.", "The level (+1/0) isn't settled, since if the localised hole comes out too deep, it comes out too near the valence band. At the level (0/−1) the hole is localised on a single O (one with 1 Nb and 2 Sr neighbours). Its energy is taken from the orbital that it empties, in the distorted cell with that orbital filled, since r²SCAN would spread it out, and moves with the valence-band top from r²SCAN to HSE06.", "At a charge of −1, it has 4 O at 1.88 Å, where W had 4 O at 1.79 Å. At a charge of +1, it has 4 O at 1.82 to 2.02 Å, where W had 4 O at 1.79 Å, and lies 0.6 Å off the site, and one O atom has moved 1.0 Å off its site. At a charge of +2, with one unpaired electron and 74% of the atoms' spin on two O, it has 5 O at 1.80 to 2.19 Å, where W had 4 O at 1.79 Å, and lies 0.6 Å off the site, and one O atom has moved 1.3 Å off its site. At a charge of 0 the defect has the localised hole. 72% of its orbital is on one O, with 10% on another O nearby. The first O's bond to Nb, of 1.88 Å, lengthens by 0.12 Å, and its 2 bonds to Sr, of 2.52 Å, lengthen by 0.09 Å.", "At a charge of 0 the defect can capture an electron from the conduction-band bottom, which frees 4.27 eV. The atoms then move, by 2.9 amu^½ Å in mass-weighted distance, and give 1.09 eV to phonons, so the emission peaks at 3.18 eV. Of that relaxation, 0.42 eV is the correction for the cell's size, mostly for the ions' polarisation beyond it. The motion and its forces are only those within the cell. By the forces that set off that motion, the phonons' mean energy is 58 meV, and so the Huang–Rhys factor is 19. That makes the band 0.59 eV wide at half its height in the cold, and 0.66 eV at 300 K. The two states' parabolas cross 2.3 eV up, which is the classical barrier to capture without light. Any error in HSE06's gap passes into these energies. Stiff modes rule the phonons' mean energy, so the Huang–Rhys factor is a lower bound. The electron is taken from its band's edge, though by this method it first traps itself in this crystal, by 0.86 eV, which would lower the zero-phonon line by as much. In our tests in GaN, this method's emission peaks were 0.15 to 0.9 eV too low.", "At a charge of +2 the last hole lies on the host, is repelled by the defect, and is bound by less than the valence-band top moves from r²SCAN to HSE06, so that charge isn't counted. By this method a hole also traps itself in the perfect crystal, by 0.54 eV, so no more than the rest of its depth binds it to the defect. Whether a charge more positive than +1 is stable isn't known, since that turns on an energy that this method can't give.", "O₂ is taken as no richer than at 1000 K and 1 bar, and all else is at 0 K. With the Fermi level less than 2.54 eV below the conduction-band bottom its energy is below zero, so it would form until it had pushed the Fermi level back.", "The charge 0 may not be stable, since its hole moves with a band edge that may lie far beyond HSE06's. This Nb has no valence electron left to give once the defect's charge is −1, so at +1 the further holes are on the host's atoms, some of which may have formed a new bond. Only the nearest neighbours are listed, so longer bonds may be left out. In such a compound of W, HSE06's gap may be too wide as well as too narrow, and the levels' depths err with it. The edges' error also passes into the formation energies of charged states, and of those with a shallow or localised carrier.", "With two or more holes, this defect may have a lower structure than the search found, since two O atoms can then bond, and not every pair was tried. So the values that this is likeliest to change aren't given, and the others are for the structures that were found."]}, "run_times": {"this_property": ["Our DFT code, r²SCAN single point, 8 runs: from 4 s (12 atoms, 75 k-points) to 3.2 min (60 atoms, 1 k-point, spin-polarised) on 4 vCPUs, summing to 9.3 min.", "Our DFT code, HSE06 single point with band energies (12 atoms, 32 k-points, bands at 1 k-point): 25 s on 16 vCPUs (AMD EPYC).", "Our DFT code, r²SCAN single point with band energies, 2 runs (12 atoms, 128 k-points): 10 s (bands at 4 k-points) and 12 s (bands at 15 k-points) on 4 vCPUs (Intel Xeon).", "Our DFT code, r²SCAN DFPT Γ-point phonons, permittivity and Born charges with their ground state (12 atoms, 75 k-points): 3.2 min on 16 vCPUs (AMD EPYC).", "pydefect, finite-size charge corrections, 24 runs: 2 to 4 s each on 4 vCPUs (AMD EPYC), summing to 57 s.", "Its runs, timed or not, include those on the perfect crystal, and any on an element, but not those behind its hull of competing phases."]}}